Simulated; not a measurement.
{"formula": "Tl2HfI4Cl2", "space_group": "C2/m", "property": "effective masses", "method": {"name": "r²SCAN+rVV10 without spin–orbit coupling or phonons, as the bare bands' conductivity masses, averaged over each edge's carriers at 300 K", "program": "The DFT code and BoltzTraP2 26.3.1", "known_error": "In our tests against HSE06 with spin–orbit coupling, r²SCAN's mean masses were 8% off for the electrons of 12 semiconductors and 13% off for the holes of nine, which were mostly too light."}, "notes": ["The layers lie in the ab plane.", "A carrier's mass is the harmonic mean over directions.", "The distance to the next band is the least at one k-point, among the states within 0.1 eV of the edge.", "Spin–orbit coupling on its heavy atoms can change the masses markedly.", "Coordinates of k are in the reciprocal axes of the conventional cell.", "The remaining notes are on the crystal's structure and ground state.", "The gap of a halide in r²SCAN+rVV10 is typically 25 to 35% too narrow, by our tests."], "caution": "Some of these results are doubtful; see the notes after them.", "structure": {"cell": {"a": 12.557, "b": 8.083, "c": 8.082, "beta": 130.5}, "sites": [["Tl", "4i", 0.2513, 0, 0.7943], ["Hf", "2a", 0, 0, 0], ["I", "8j", 0.0293, 0.249, 0.2774], ["Cl", "4i", 0.249, 0, 0.2056]], "relaxed_in": "r²SCAN+rVV10", "starting_structure": "a calculated one from the Alexandria database"}, "values": {"electron_mass_mₑ": 1.0, "electron_masses_by_direction_mₑ": {"along b": 0.7, "at 6° from c": 0.82, "at 6° from the normal to the bc plane": 3.9}, "electron_mass_within_layers_mₑ": 1.0, "electron_density_of_states_mass_mₑ": 1.2, "effective_density_of_conduction_states_at_300_K_per_cm3": 3.5e+19, "conduction_bottom_at": "Γ", "distance_to_the_next_conduction_band_eV": 0.52, "hole_mass_mₑ": 0.94, "hole_masses_by_direction_mₑ": {"along b": 0.57, "along c": 0.72, "normal to the bc plane": 14}, "hole_mass_within_layers_mₑ": 0.85, "hole_density_of_states_mass_mₑ": 1.8, "effective_density_of_valence_states_at_300_K_per_cm3": 6.1e+19, "valence_top_at": "Γ", "distance_to_the_next_valence_band_eV": 0.26}, "ground_state": {"method": "r²SCAN+rVV10", "program": "dft", "energy_above_hull_meV_per_atom": 7, "magnetic_order": "none"}, "notes_on_the_results": {"notes": ["With spin–orbit coupling the valence top is at a point near k = (0.33, 0, 0.01), so the holes' masses may differ from these.", "The remaining notes are on the crystal's structure and ground state.", "The crystal's relaxation moved far from the starting structure."]}, "run_times": {"this_property": ["r²SCAN+rVV10 single point with band energies, 5 runs (9 atoms, 3×3×3 k-mesh): from 6 s (bands at 55 k-points) to 30 s (bands at 320 k-points) on 16 vCPUs, summing to 69 s.", "BoltzTraP2, band interpolation and Boltzmann transport (9 atoms, 4 bands, 569 irreducible k-points): 7 s on 4 vCPUs (AMD EPYC).", "Together these used 19 vCPU-minutes."]}}